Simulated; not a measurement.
{"formula": "Au3Ga2Sn", "space_group": "Pmma", "property": "Mössbauer parameters", "of": {"nucleus": "119Sn"}, "method": {"name": "r²SCAN", "program": "dft", "known_error": "In our tests its isomer shifts missed 27 measured ones by 0.12 mm/s on average, and its splittings were typically a quarter off, and too large for tin(II)."}, "notes": ["The parameters are for atoms at rest. Velocities are for the γ ray of 23.87 keV. The splitting has the sign of eQVzz, for the excited level's tabulated quadrupole moment Q of −132 mb (Stone, IAEA, INDC(NDS)-0833, 2021).", "The isomer shift is against CaSnO₃ or SnO₂, from the density at the nucleus by a straight line that is fitted to the measured shifts of 27 sites. How well it ranks similar crystals hasn't been tested.", "Spin–orbit coupling is left out, which can move the gradients at and beside Au and Sn. In our tests it moved some heavy elements' by next to nothing, and Bi's in Bi₂Se₃ by over half."], "values": {"sites": {"Sn": {"isomer_shift_mm_per_s": 2.69, "quadrupole_splitting_mm_per_s": -0.61, "Vzz_1e21_V_per_m2": 7.28, "asymmetry": 0.24, "Vzz_axis": "along c"}}}, "structure": {"cell": {"a": 5.606, "b": 4.236, "c": 10.34}, "sites": [["Au", "2a", 0, 0, 0], ["Au", "4j", 0.002, 0.5, 0.2962], ["Ga", "2e", 0.25, 0, 0.2264], ["Ga", "2f", 0.25, 0.5, 0.9229], ["Sn", "2e", 0.25, 0, 0.5749]], "relaxed_in": "r²SCAN", "starting_structure": "a calculated one from the Alexandria database"}, "ground_state": {"method": "r²SCAN", "program": "dft", "energy_above_hull_meV_per_atom": 77, "magnetic_order": "none"}, "notes_on_the_results": {"notes": ["By Löwdin's projections, Sn's valence shell holds 1.69 s and 2.46 p electrons, of which the p orbital along the axis of Vzz holds 0.73 electrons, and the two across it 0.86 each on average. These counts move charge from anions to cations, so they compare only between sites with like neighbours, and to about 0.03 electron. In our tests an imbalance of under 0.2 electron followed the gradient poorly. In a few test crystals an s electron was worth about +3.6 mm/s of shift, and a p electron −0.4."]}, "run_times": {"this_property": ["r²SCAN single point with electric field gradients, 2 runs (12 atoms): 20 s (378 k-points) and 53 s (792 k-points) on 16 vCPUs (Intel Xeon).", "r²SCAN single point (12 atoms, 378 k-points): 31 s on 16 vCPUs (Intel Xeon).", "Together these used 28 vCPU-minutes."]}}